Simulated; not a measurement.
{"formula": "Sr2CaO3", "space_group": "P-3m1", "property": "band gap under pressure", "method": {"name": "r²SCAN, from cells of slightly less and more volume with the shape and atoms relaxed, at 0 K", "program": "dft", "known_error": "In our tests of r²SCAN on nine mostly stiff crystals without moments, the gap's dE/d ln V was on average 1.0 eV from the measured one and its dE/dP 7 meV per GPa, though a soft crystal's error per GPa can be many times that."}, "notes": ["The remaining notes are on the crystal's structure and ground state.", "The gap in r²SCAN is typically 20 to 30% too narrow, by our tests."], "caution": "Some of these results are doubtful; see the notes after them.", "structure": {"cell": {"a": 3.561, "c": 8.746}, "sites": [["Sr", "2d", "1/3", "2/3", 0.327], ["Ca", "1a", 0, 0, 0], ["O", "1b", 0, 0, 0.5], ["O", "2d", "1/3", "2/3", 0.8459]], "relaxed_in": "r²SCAN", "starting_structure": "a calculated one from the Open Quantum Materials Database"}, "values": {"gap_slope_with_pressure_meV_per_GPa": -5.1, "gap_slope_with_log_volume_eV": 0.51, "least_direct_gap_slope_with_log_volume_eV": 1.03, "hydrostatic_bulk_modulus_GPa": 99.9}, "ground_state": {"method": "r²SCAN", "program": "dft", "energy_above_hull_meV_per_atom": 25, "band_gap_eV": 3.85, "magnetic_order": "none"}, "notes_on_the_results": {"notes": ["With 2% less and more volume (steps of 0.02 in ln V), and the shape and atoms relaxed, the pressure changes by +2.09 and −1.91 GPa, which is a bulk modulus of 99.9 GPa. Each 1% of volume changes a by 0.34% and c by 0.32%.", "The r²SCAN gap changes by −12 meV when squeezed and by +9 meV when stretched, so dE/d ln V is 0.51 eV and dE/dP is −5.1 meV per GPa.", "The least direct gap changes by −22 meV when squeezed and by +19 meV when stretched, so its dE/d ln V is 1.03 eV and its dE/dP is −10.3 meV per GPa.", "A slope of under 1 eV in the volume is within the method's error, so even its sign is unsure."]}, "run_times": {"this_property": ["r²SCAN relaxation in a fixed cell, 5 runs (6 atoms, 540 k-points): from 5 s (1 step) to 10 s (4 steps) on 4 vCPUs (AMD EPYC), summing to 37 s.", "r²SCAN single point with band energies, 3 runs (6 atoms, 144 k-points, bands at 51 k-points): 5 to 6 s each on 4 vCPUs (AMD EPYC), summing to 16 s.", "Together these used 3.5 vCPU-minutes."]}}